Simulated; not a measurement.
{"formula": "Rb8Fe2O7", "space_group": "P2_1/c", "property": "relaxed structure and formation energy", "method": {"name": "r²SCAN+U (U = 2.5 eV on Fe)", "program": "dft", "known_error": "On oxides and halides with a U in our tests, it missed measured formation enthalpies by 0.03 eV per atom and volumes by 1% on average. Its competing phases and elements may have used one too. Put on one zero, their energies agreed within 0.13 meV per atom in nine of ten, but about one magnetic run in fifty ended in another state."}, "notes": ["A learned potential took the relaxation's first steps, and DFT finished it. No distortion of lower symmetry was looked for, except any that an order of spins or orbitals brings, so the crystal may be unstable against one.", "The hull is built from a list of measured and predicted phases of these elements, in the same method. Most of those were relaxed by a learned potential and then loosely by DFT, which in a few left the potential's cell as it was.", "The energies of the metals with a U, and of O₂, F₂ and Cl₂, each have a shift that is fitted to measured formation enthalpies.", "A label such as Rb1 counts that element's sites, in the structure's order.", "The formation energy is relative to bcc Rb, Fe's fitted energy and O₂'s fitted energy.", "Our list of phases has no other structure of this formula, so none was compared.", "Its gap is called direct or indirect in the zone of the magnetic cell, which is twice as large as the crystal's primitive cell and folds its bands.", "In our tests on oxides, the gap in r²SCAN with a U missed measured ones by 0.5 eV on average, and was about as often too wide as too narrow.", "r²SCAN+U can choose the wrong magnetic order, or give one to a crystal that really has none."], "values": {"formation_energy_eV_per_atom": -1.525, "energy_above_hull_meV_per_atom": 0, "band_gap_eV": 2.05, "gap_is_direct": true, "least_direct_gap_eV": 2.05, "density_g_per_cm3": 4.11, "volume_Å3_per_atom": 21.59, "magnetic_order": "antiferromagnetic", "kind_of_order_is_decided_in_this_method": true, "net_moment_μB_per_formula_unit": 0.0, "dimensions_of_bonding": 3, "is_polar": false, "nearest_neighbours_Å": {"Fe–O": 1.89, "Rb–O": 2.71}, "neighbours": {"Rb1": "4 O at 2.71 to 2.82 Å [RbO₄, with angles of 67 to 134°]", "Rb2": "5 O at 2.79 to 3.06 Å", "Rb3": "5 O (4 at 2.80 to 2.97 and 1 at 3.47 Å) and 2 Fe at 3.46 and 3.48 Å [1 more O at 3.79 Å]", "Rb4": "4 O at 2.76 to 2.92 Å [RbO₄, with angles of 65 to 144°; 2 more O at 3.52 to 3.63 Å]", "Fe": "4 O (1 at 1.89, 2 at 1.90 and 1 at 1.95 Å) [FeO₄ tetrahedron]", "O1": "2 Fe at 1.95 Å (180° apart) and 4 Rb (2 at 2.79 and 2 at 2.88 Å)", "O2 and O4": "1 Fe at 1.89 to 1.90 Å and 5 Rb at 2.71 to 2.97 Å", "O3": "1 Fe at 1.90 Å and 6 Rb (5 at 2.78 to 3.06 and 1 at 3.47 Å)"}, "shortest_distances_of_other_pairs_Å": {"Rb–Fe": 3.34, "Rb–Rb": 3.39, "Fe–Fe": 3.89}, "lowest_mixture_of_other_formulas": [{"formula": "Rb17Fe5O16", "space_group": "Cm", "share_of_atoms": 0.559, "formation_energy_eV_per_atom": -1.567, "structure_is_from": "the Materials Project"}, {"formula": "Rb5FeO4", "space_group": "P2_1/c", "share_of_atoms": 0.441, "formation_energy_eV_per_atom": -1.467, "structure_is_from": "the Materials Project"}], "energy_above_that_mixture_meV_per_atom": -3}, "structure": {"cell": {"a": 6.975, "b": 17.394, "c": 6.916, "beta": 118.98}, "sites": [["Rb", "4e", 0.2188, 0.1904, 0.4533], ["Rb", "4e", 0.2293, 0.5046, 0.9601], ["Rb", "4e", 0.235, 0.7109, 0.9507], ["Rb", "4e", 0.3623, 0.0806, 0.0051], ["Fe", "4e", 0.142, 0.5965, 0.5012], ["O", "2a", 0, 0, 0], ["O", "4e", 0.0425, 0.1763, 0.9956], ["O", "4e", 0.1651, 0.6042, 0.2398], ["O", "4e", 0.4197, 0.5997, 0.7586]], "relaxed_in": "r²SCAN+U (U = 2.5 eV on Fe)", "before_relaxation": {"source": "a calculated one from the Materials Project", "space_group": "P2_1/c", "cell": {"a": 6.973, "b": 17.409, "c": 6.91, "beta": 118.96}, "sites": [["Rb", "4e", 0.2189, 0.1904, 0.4537], ["Rb", "4e", 0.2286, 0.5049, 0.9579], ["Rb", "4e", 0.2356, 0.7112, 0.9494], ["Rb", "4e", 0.361, 0.0804, 0.0045], ["Fe", "4e", 0.143, 0.5972, 0.5004], ["O", "2a", 0, 0, 0], ["O", "4e", 0.0416, 0.1765, 0.9968], ["O", "4e", 0.1665, 0.6047, 0.2399], ["O", "4e", 0.4195, 0.6006, 0.7572]]}}, "notes_on_the_results": {"notes": ["Through its 4 O, Fe shares a corner with 1 Fe (Fe–O–Fe 180°). That count leaves out Rb.", "The relaxed crystal is itself among the listed phases, one from the Materials Project, and the Materials Project or the COD lists a sample in its space group.", "Occupations of the d shells' natural orbitals, out of 1 for each spin, with U = 2.5 eV on Fe: Fe, majority 1.00 × 2, 0.99 × 3 and minority 0.24, 0.23, 0.22, 0.14 × 2."]}, "run_times": {"relaxation_and_ground_state": ["The learned potential PET-OMat, first guess at the structure, which DFT may not use (34 atoms): 10 s on 4 vCPUs (AMD EPYC).", "r²SCAN+U single point, 18 runs (spin-polarised): from 16 s (34 atoms, 16 k-points, light settings) to 2.0 min (68 atoms, 36 k-points) on 16 vCPUs (AMD EPYC), summing to 9.3 min.", "r²SCAN+U single point (34 atoms, 16 k-points, light settings): 25 s on 4 vCPUs (AMD EPYC).", "r²SCAN+U relaxation, 2 runs (spin-polarised, 5 steps): 25 s (34 atoms, 16 k-points) and 71 s (68 atoms, 8 k-points) on 16 vCPUs (AMD EPYC).", "r²SCAN+U single point with band energies, 2 runs (68 atoms, 36 k-points, spin-polarised): 4.8 min (bands at 20 k-points) and 5.0 min (bands at 34 k-points) on 16 vCPUs (AMD EPYC).", "Together these used 5.5 vCPU-hours."]}}